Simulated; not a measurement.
{"formula": "RbSnAs", "space_group": "P6_3mc", "property": "effective masses", "method": {"name": "r²SCAN+rVV10 without spin–orbit coupling or phonons, as the bare bands' conductivity masses, averaged over each edge's carriers at 300 K", "program": "The DFT code and BoltzTraP2 26.3.1", "known_error": "In our tests against HSE06 with spin–orbit coupling, r²SCAN's mean masses were 8% off for the electrons of 12 semiconductors and 13% off for the holes of nine, which were mostly too light."}, "notes": ["A carrier's mass is the harmonic mean over directions.", "The distance to the next band is the least at one k-point, among the states within 0.1 eV of the edge.", "Spin–orbit coupling on its heavy atoms can change the masses markedly.", "Coordinates of k are in the reciprocal axes of the conventional cell."], "caution": "The crystal's structure or ground state is in some doubt; see the notes after the results.", "values": {"electron_mass_mₑ": 0.13, "electron_masses_by_direction_mₑ": {"in the ab plane": 0.12, "along c": 0.15}, "electron_density_of_states_mass_mₑ": 0.12, "effective_density_of_conduction_states_at_300_K_per_cm3": 1.1e+18, "conduction_bottom_at": "Γ", "distance_to_the_next_conduction_band_eV": 0.56, "hole_mass_mₑ": 0.37, "hole_masses_by_direction_mₑ": {"in the ab plane": 1.3, "along c": 0.15}, "hole_density_of_states_mass_mₑ": 1.1, "effective_density_of_valence_states_at_300_K_per_cm3": 2.9e+19, "valence_top_at": "near k = (0.05, 0, 0)", "distance_to_the_next_valence_band_eV": 0.76}, "structure": {"cell": {"a": 4.156, "c": 13.24}, "sites": [["Rb", "2b", "1/3", "2/3", 0], ["Sn", "2a", 0, 0, 0.2203], ["As", "2b", "1/3", "2/3", 0.3186]], "relaxed_in": "r²SCAN+rVV10", "starting_structure": "a calculated one, made by putting other elements into a structure from the Materials Project or the Crystallography Open Database and relaxing it with the learned potential PET-OMat"}, "ground_state": {"method": "r²SCAN+rVV10", "program": "dft", "energy_above_hull_meV_per_atom": 0, "magnetic_order": "none"}, "notes_on_the_results": {"notes": ["The remaining notes are on the crystal's structure and ground state.", "At its size, the gap in r²SCAN+rVV10 is typically 20 to 40% too narrow, by our tests, and can be under half the real one."]}, "run_times": {"this_property": ["r²SCAN+rVV10 single point with band energies, 5 runs (6 atoms, 192 k-points): from 11 s (bands at 1 k-point) to 27 s (bands at 111 k-points) on 4 vCPUs (Intel Xeon), summing to 1.7 min.", "r²SCAN+rVV10 single point with band energies, 2 runs (6 atoms, 192 k-points, bands at 320 k-points): 7 to 8 s each on 16 vCPUs (AMD EPYC).", "BoltzTraP2, band interpolation and Boltzmann transport (6 atoms, 3 bands, 254 irreducible k-points): 32 s on 4 vCPUs (AMD EPYC).", "Together these used 13 vCPU-minutes."]}}